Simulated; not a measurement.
{"formula": "DyCo2Si2", "space_group": "I4/mmm", "property": "optical response and colour of a metal", "method": {"name": "r²SCAN", "program": "our DFT code", "known_error": "In our tests on 21 metals, its reflectance near 633 nm missed the measured one by 4 percentage points in the median, but by 19 to 28 in copper, TiN and AuAl₂, and in an earlier test by 38 in VN."}, "notes": ["The spectrum is that of independent particles, without local fields or spin–orbit coupling. The free electrons' damping isn't calculated, but taken as 0.1 eV. The transitions between bands are smeared by 0.1 eV, and their lifetimes, which would smooth peaks and dips, are left out.", "A reflectance is a flat surface's at normal incidence, and the colour is that of its mirror reflection in daylight. They and ε are means over polarisations. The film is free-standing and has that mean ε, and the sunlight is AM1.5G. The sphere is far smaller than the wavelength, and a value for a range is a mean over photon energy. The dip is the lowest clear local minimum from 390 to 750 nm, and its place is only rough.", "The 4f electrons of Dy are held in the core, so every transition from or to them is missing.", "The lowest plasmon is taken as the first energy at which ε₁ rises through zero with an ε₂ under 2, or under 5 if that zero is sharp. The strongest peak of energy loss can lie far higher. Over 8 eV ε₁ often grazes zero, so the plasmon can be many eV wide, and another zero could have counted. Its energy hasn't been tested against measurement.", "The remaining notes are on the crystal's structure and ground state.", "Dy is calculated as trivalent, with its 4f electrons held in the core, so their moment and levels are left out. Its PAW file is pslibrary's, regenerated with an added f projector that was set by agreement with VASP."], "values": {"unscreened_plasma_energy_of_free_electrons_eV": 4.09, "least_unscreened_plasma_energy_over_polarisations_eV": 3.46, "polarisation_of_plasmon_and_onset": "along c", "lowest_plasmon_eV": 17.42, "interband_onset_eV": null, "reflectance_percent": {"450 nm": 42, "550 nm": 42, "633 nm": 49, "650 nm": 50}, "permittivity_at_633_nm": {"ε1": -2.7, "ε2": 14}, "dip_in_reflectance": {"wavelength_nm": 490, "reflectance_percent": 38}, "interband_ε2": {"0.5 eV": 47, "0.75 eV": 46, "1 eV": 28, "1.25 eV": 21, "1.5 eV": 17, "2 eV": 13, "3 eV": 12, "5 eV": 7.1}, "plasmonic_quality_−ε1/ε2_at_633_nm": 0.19, "colour_CIELAB": {"L*": 71, "a*": 5, "b*": 2, "C*": 6}, "sunlight_absorbed_by_an_opaque_piece_percent": 45, "daylight_through_a_10_nm_film_percent": 39, "width_of_hyperbolic_range_eV": 0.0, "absorption_of_a_small_sphere_in_water_um2_per_um3": {"400 to 700 nm": 18, "700 to 1350 nm": 7.0}, "mean_interband_ε2_from_800_to_2500_nm": 31}, "structure": {"cell": {"a": 3.846, "c": 9.709}, "sites": [["Dy", "2a", 0, 0, 0], ["Co", "4d", 0, 0.5, 0.25], ["Si", "4e", 0, 0, 0.3707]], "relaxed_in": "r²SCAN", "starting_structure": "a measured one from the Crystallography Open Database"}, "ground_state": {"method": "r²SCAN", "program": "our DFT code", "energy_above_hull_meV_per_atom": 0, "magnetic_order_without_4f_moments": "none"}, "notes_on_the_results": {"notes": ["The free electrons' plasma energy is 4.09 eV (3.5 across c and 5.1 along c). The plasmon is given for light polarised along c, where the crystal conducts best. That polarisation's ε₁ first rises through zero at 1.92 eV, but with an ε₂ of 5.8 that is too damped to count as a plasmon. The lowest zero that is sharp, or has little loss, is the plasmon at 17.42 eV.", "Up to 8 eV, the mean ε₂ of the transitions between bands has local peaks of 50 at 0.6 eV, 13 at 3.1 eV and 9.8 at 6.6 eV. For light polarised along c, the ε₂ of the transitions between bands is already over 1 at 0.3 eV, the lowest energy that is looked at, so no onset is given. A clear window, in which it stays under 1 just above the plasmon, is looked for only where the plasmon lies under 5 eV.", "At 633 nm, by axis, ε is −4.3 + 18i across c and 0.36 + 5.8i along c. Depending on the polarisation, it reflects 57% across c and 32% along c, a contrast of 25 points.", "The absorption of a small sphere of it in water has no strong, clear peak between 0.5 and 5 eV, but rises to 47 μm² per μm³ by 5 eV. The sphere's plasmon needs ε₁ near −3.5 and a small ε₂.", "From 0.51 eV to 1.73 eV, ε₁ is negative for one polarisation and positive for another, and that is the widest of several such stretches. But to count as hyperbolic it has to be larger in size than ε₂ in both, and no such range is 0.05 eV wide. Within that stretch it comes nearest at 0.65 eV, where ε is 9.9 + 42i across c and −60 + 84i along c."]}, "run_times": {"this_property": ["Our DFT code, r²SCAN single point with independent-particle optics (5 atoms, 864 k-points, 38 empty bands): 3.5 min on 4 vCPUs (AMD EPYC)."]}}